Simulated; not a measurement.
{"formula": "Ag2GeO2F2", "space_group": "C2/m", "property": "lattice thermal conductivity", "of": {"temperature_K": 300}, "method": {"name": "harmonic phonons by finite displacements in r²SCAN", "program": "Our DFT code for the forces and phonopy 4.13 for the interpolation, with our own scripts for the force constants and sums", "known_error": "In our tests of r²SCAN, 11 of 136 crystals with a measured structure had an imaginary mode, and in 7 crystals whose lowest mode was at 20i to 73i cm⁻¹, VASP's lay within 9 cm⁻¹ of it."}, "notes": ["Wavevectors q are in the reciprocal axes of the conventional cell.", "The remaining notes are on the crystal's structure and ground state.", "r²SCAN puts Cu's and Ag's filled d levels too high, so such a compound's gap is typically 0.8 to 1.5 eV too narrow, and can close."], "values": {"conductivity_W_per_m_K": null}, "structure": {"cell": {"a": 10.661, "b": 2.803, "c": 6.484, "beta": 118.59}, "sites": [["Ag", "4i", 0.1542, 0, 0.6872], ["Ge", "2a", 0, 0, 0], ["O", "4i", 0.3996, 0, 0.0495], ["F", "4i", 0.1359, 0, 0.3203]], "relaxed_in": "r²SCAN", "starting_structure": "a calculated one from the Alexandria database"}, "ground_state": {"method": "r²SCAN", "program": "our DFT code", "energy_above_hull_meV_per_atom": 32, "magnetic_order": "none"}, "notes_on_the_results": {"notes": ["No conductivity was calculated, since the Boltzmann equation needs every phonon to be real.", "There are imaginary modes at 6 of the 14 wavevectors that were calculated. The lowest calculated mode is 51i cm⁻¹ at the zone-boundary point q = (1, 0, 0). It has 66% of its kinetic energy on Ag and 17% on Ge, and moves the atoms mostly along b. So the crystal would distort at 0 K, unless zero-point motion prevents it. Heat can make such a structure stable, which harmonic phonons can't show."]}, "run_times": {"this_property": ["Our DFT code, r²SCAN single point, 17 runs (7 atoms, 384 k-points): 20 to 37 s each on 4 vCPUs (Intel Xeon), summing to 8.0 min.", "Our DFT code, r²SCAN single point, 118 runs: from 7 s (14 atoms, 192 k-points) to 94 s (28 atoms, 96 k-points) on 16 vCPUs, summing to 47 min.", "Our DFT code, r²SCAN DFPT permittivity and Born charges with their ground state (7 atoms, 288 k-points, further k-points of its own for the field's response): 2.0 min on 16 vCPUs (Intel Xeon).", "phonopy, phonon spectrum and thermal properties from given force constants (7 atoms): 4 s on 4 vCPUs (AMD EPYC).", "phonopy, phonon density of states from given force constants (7 atoms): 3 s on 4 vCPUs (AMD EPYC).", "Together these used 14 vCPU-hours."]}}